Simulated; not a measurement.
{"formula": "La2ScIn", "space_group": "I4/mmm", "property": "relaxed structure and formation energy", "method": {"name": "r²SCAN", "program": "dft", "known_error": "On alloys and other crystals with few anions or none in our tests, it missed measured formation enthalpies by 0.05 eV per atom and volumes by 1.5% on average. Its competing phases and elements may have used any of our builds. Put on one zero, their energies agreed within 0.13 meV per atom in nine of ten, but about one magnetic run in fifty ended in another state."}, "notes": ["A learned potential took the relaxation's first steps, and DFT finished it. No distortion of lower symmetry was looked for, except any that an order of spins or orbitals brings, so the crystal may be unstable against one.", "The hull is built from a list of measured and predicted phases of these elements, in the same method. Most of those were relaxed by a learned potential and then loosely by DFT, which in a few left the potential's cell as it was.", "In our tests the cohesive energies of 22 transition metals missed by 0.4 eV per atom on average, and a compound carries its elements' errors in proportion.", "The states at the Fermi level are averaged over about 0.1 eV.", "The formation energy is relative to double hcp La, hcp Sc (ferromagnetic in r²SCAN, unlike the real metal; the moments lower that metal by about 40 meV per Sc atom) and tetragonal In.", "Our list of phases has no other structure of this formula, so none was compared."], "structure": {"cell": {"a": 4.794, "c": 10.277}, "sites": [["La", "4d", 0, 0.5, 0.25], ["Sc", "2a", 0, 0, 0], ["In", "2b", 0, 0, 0.5]], "relaxed_in": "r²SCAN", "before_relaxation": {"source": "a calculated one from the Alexandria database", "space_group": "I4/mmm", "cell": {"a": 4.819, "c": 10.139}, "sites": [["La", "4d", 0, 0.5, 0.25], ["Sc", "2a", 0, 0, 0], ["In", "2b", 0, 0, 0.5]]}}, "values": {"formation_energy_eV_per_atom": -0.309, "energy_above_hull_meV_per_atom": 79, "cohesive_energy_eV_per_atom": 3.88, "band_gap_eV": 0.0, "states_at_fermi_level_per_eV_per_atom": 0.98, "unenhanced_sommerfeld_coefficient_mJ_per_K2_per_mol_of_atoms": 2.3, "density_g_per_cm3": 6.15, "volume_Å3_per_atom": 29.52, "magnetic_order": "none", "dimensions_of_bonding": 3, "is_polar": false, "nearest_neighbours_Å": {"La–La": 3.39, "Sc–In": 3.39}, "neighbours": {"La": "4 La at 3.39 Å, 4 Sc at 3.51 Å and 4 In at 3.51 Å [cuboctahedron]", "Sc": "4 In at 3.39 Å and 8 La at 3.51 Å [cuboctahedron]", "In": "4 Sc at 3.39 Å and 8 La at 3.51 Å [cuboctahedron]"}, "lowest_mixture_of_other_formulas": [{"formula": "La3In", "space_group": "P6_3/mmc", "share_of_atoms": 0.667, "formation_energy_eV_per_atom": -0.392, "structure_is_by_analogy": true}, {"formula": "Sc3In", "space_group": "P6_3/mmc", "share_of_atoms": 0.333, "formation_energy_eV_per_atom": -0.382, "structure_is_from": "the Materials Project"}], "energy_above_that_mixture_meV_per_atom": 79}, "notes_on_the_results": {"notes": ["The La₃In in the mixture lies 6 meV per atom below a measured form, which is in space group Pm-3m (COD 1538828).", "No lower state came from starting with parallel or opposed spins. The first, coarse run had moments, which died in the relaxation."]}, "run_times": {"relaxation_and_ground_state": ["The learned potential PET-MAD, first guess at the structure, which DFT may not use (4 atoms): 12 s on 4 vCPUs (AMD EPYC).", "r²SCAN single point, 13 runs: from 10 s (4 atoms, 75 k-points, spin-polarised) to 46 s (8 atoms, 128 k-points, spin-polarised, light settings) on 4 vCPUs (Intel Xeon), summing to 5.2 min.", "r²SCAN relaxation, 2 runs (4 atoms, 400 k-points, spin-polarised, 5 steps): 29 to 38 s each on 4 vCPUs (Intel Xeon).", "r²SCAN relaxation (4 atoms, 2,025 k-points, 5 steps): 26 s on 16 vCPUs (Intel Xeon).", "r²SCAN single point with band energies (4 atoms, 400 k-points, bands at 199 k-points): 22 s on 4 vCPUs (Intel Xeon).", "Together these used 34 vCPU-minutes."]}}